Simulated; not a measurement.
{"material": "amorphous SiO₂/largely crystalline HfO₂ with an oxide layer of 75% In and 25% Ho", "family": "dipole layers between amorphous silica and largely crystalline hafnia", "design": {"dopant": "Ho", "codopant": "In", "share": 75}, "added_cations_1e14_per_cm2": {"Ho": 1.81, "In": 5.44}, "method": "Learned potentials made this structure. NEP89 quenched the two films, and PET-MAD relaxed them, and then, with every mass set to 25 u, melted the middle of the stack at 5000 K, held it at 3200 K for 4.5 ps, cooled it to 1400 K in 9 ps and then to 100 K, and relaxed it. r²SCAN in our DFT code at 500 eV (PAW, Γ point, dipole correction) then relaxed it for up to 12 steps, towards 0.12 eV/Å. Atoms tagged 0 stayed where the potentials put them, and those tagged 2 moved as one body. The undoped stacks' and crystalline oxides' values were calculated beforehand in our DFT code, with the same PAW files. A threshold shift is the vacuum step of a blank, which is the same stack with a layer of HfO₂, less this stack's. The learned potential is poor for open 4f shells, so it melted Y in place of Ho, and only the DFT relaxation tells the two apart. There Ho is trivalent, with its 4f electrons held in the core, so their levels are left out of the gap.", "check_against_measurements": "This method missed its check: for six elements, differences between mean shifts were 0.32 V off, where 0.25 was allowed and predicting no change gives 0.44. That supports a large change's direction, and not its size. The other quantities are unchecked. No measured shift was compared for Ho. No measured shift was compared for In.", "limits": "There is no silicon channel, gate metal or fixed charge, and the layer was put at the interface by hand. The potentials have no explicit long-range electrostatics. PET-MAD's energies favour large dipoles more than r²SCAN's do, so it probably exaggerates differences between layers. The slab's free faces can set its gap. The melt's height is fixed by an assumed volume for each oxide, which the added thickness mostly repeats.", "note": "This is one small glass. Its step scatters from glass to glass by 0.6 to 1.2 V, depending on the layer, so only the mean of many is a prediction. A state's shares are as our DFT code divides it among the atoms, and another division would give other shares.", "caution": "Some of these results are doubtful; see the notes after them.", "zero_of_the_shifts": "The blank only adds HfO₂ to HfO₂, which should shift nothing, yet its vacuum step lies 0.26 ± 0.05 V from that of the stack with no layer, for an unknown cause. So the zero of these shifts is unsure by about that much, and those from the blank were mostly more negative than the measured ones. This layer's mean shift is negative from the blank and positive from the stack with no layer, so the calculation doesn't show which way it moves a threshold.", "threshold_shift_of_all_cells_V": {"mean": -0.193, "standard_error": 0.067, "cells": 126, "mean_from_the_stack_with_no_layer": 0.059}, "r2SCAN": {"vacuum_step_hafnia_less_silica_eV": -1.635, "slab_gap_eV": 3.433, "highest_filled_state_shares": {"O": 0.95, "Si": 0.03, "Hf": 0.0, "Ho": 0.0, "In": 0.01}, "lowest_empty_state_shares": {"O": 0.55, "Si": 0.03, "Hf": 0.06, "Ho": 0.01, "In": 0.35}, "threshold_shift_V": 0.581, "largest_force_left_eV_per_angstrom": 0.766, "dopants": {"Ho": {"effective_coordination_number": 5.38, "oxygen_bond_angstrom": 2.229, "share_of_its_oxygens_on_Si": 0.27, "share_of_its_oxygens_on_Hf": 0.64}, "In": {"effective_coordination_number": 4.69, "oxygen_bond_angstrom": 2.109, "share_of_its_oxygens_on_Si": 0.37, "share_of_its_oxygens_on_Hf": 0.63}}, "Si_O_Si_bridges": 41, "oxygens_on_one_Si": 13, "O_O_bonds": 0}, "structure_from_the_learned_potentials": {"cell_angstrom": [10.5, 10.5, 29.0], "elements": "O Si O O O Si Si Si Si O O Si O O Si O O Si O O O Si O O O O O Si Si Si O O O O O Si O Si O Si O O O Si Si O O O Si Si O O Si O Si O O O O O O Si O O Si O O O O O O Si Hf O O Hf O Hf O Hf O O Hf O Hf O O O O O Hf Hf Hf O O Hf O O O Hf O Hf O Hf O O O O Hf Hf Hf Hf O Hf O O O Hf O O O O O Hf O Hf O O O O Hf O O O O Hf O O O O O Hf O O O Ho Ho O O O In O In O O O In In O O O O In In", "tags": "00010110100001111010110111100011010001011100000110011110100001100101011122221121112222111111222122112222111122111222211221212211111221112122221111111111111111111111", "positions_angstrom": [[9.705, 2.914, 5.266], [5.353, 4.503, 6.677], [2.316, 9.972, 5.791], [6.075, 3.649, 10.615], [0.91, 6.389, 7.607], [6.316, 9.194, 11.047], [6.246, 9.767, 13.943], [0.956, 6.766, 6.008], [1.822, 8.48, 11.082], [6.154, 0.969, 7.873], [7.594, 1.298, 5.704], [10.492, 2.656, 8.417], [0.578, 3.699, 7.321], [5.602, 7.888, 11.69], [4.724, 2.743, 10.991], [1.637, 7.32, 10.002], [1.858, 9.891, 10.272], [9.18, 1.547, 6.043], [5.415, 10.026, 10.005], [6.654, 5.392, 6.298], [0.496, 5.421, 11.944], [9.842, 1.876, 11.016], [1.204, 1.643, 8.795], [8.478, 1.94, 11.819], [6.719, 9.996, 12.405], [5.219, 1.827, 12.266], [9.182, 6.61, 10.251], [7.882, 5.614, 7.303], [3.874, 9.891, 6.328], [2.011, 6.292, 8.793], [0.918, 0.126, 13.597], [6.514, 6.196, 9.974], [5.508, 2.968, 6.16], [3.565, 2.205, 14.534], [10.183, 0.298, 5.693], [0.75, 9.684, 6.256], [4.953, 0.424, 5.625], [7.778, 7.158, 9.59], [9.308, 1.839, 7.642], [5.016, 2.064, 13.86], [9.998, 0.452, 10.171], [5.77, 3.483, 14.238], [0.666, 5.363, 5.184], [6.073, 1.426, 6.307], [3.725, 6.947, 6.49], [9.153, 5.271, 6.459], [5.13, 4.514, 8.298], [2.084, 4.815, 9.355], [9.55, 5.851, 11.607], [10.303, 4.247, 6.0], [4.221, 5.457, 6.033], [9.899, 3.139, 9.846], [0.83, 0.115, 9.254], [7.262, 8.891, 14.805], [6.31, 4.691, 9.404], [3.804, 10.355, 7.892], [8.331, 5.412, 12.469], [2.442, 7.147, 5.554], [4.506, 8.368, 6.253], [0.769, 9.697, 7.89], [0.193, 8.203, 5.791], [4.404, 7.747, 12.748], [5.842, 0.761, 14.528], [7.91, 7.113, 7.954], [4.909, 0.551, 8.842], [0.615, 2.313, 11.92], [7.689, 4.542, 8.524], [4.368, 1.832, 9.687], [3.37, 6.848, 8.086], [5.597, 8.713, 16.831], [7.566, 8.634, 10.179], [0.769, 9.044, 13.756], [0.869, 6.612, 23.377], [0.861, 2.61, 21.809], [0.869, 5.135, 21.993], [4.367, 1.358, 23.389], [4.197, 0.234, 19.258], [3.727, 8.57, 16.012], [2.619, 5.462, 23.809], [1.056, 2.803, 19.579], [2.782, 3.656, 20.176], [8.194, 1.151, 18.533], [6.117, 4.021, 22.283], [6.119, 0.21, 23.816], [0.866, 1.355, 23.389], [7.865, 10.389, 21.995], [0.665, 0.865, 19.24], [0.747, 9.012, 17.963], [2.446, 6.497, 19.79], [10.274, 0.593, 16.46], [6.071, 4.884, 17.91], [4.49, 2.234, 19.689], [7.868, 6.611, 23.38], [4.364, 7.859, 21.802], [0.867, 10.39, 21.988], [9.606, 5.238, 18.07], [2.616, 2.652, 23.763], [7.862, 2.612, 21.803], [4.608, 6.053, 18.737], [7.312, 7.636, 16.402], [6.12, 7.901, 23.757], [7.867, 1.36, 23.387], [4.368, 10.386, 22.0], [2.617, 4.02, 22.287], [9.637, 3.548, 20.063], [2.439, 9.078, 20.19], [0.946, 6.542, 17.726], [3.207, 10.492, 16.529], [6.117, 9.273, 22.285], [9.616, 9.276, 22.273], [2.413, 10.38, 18.433], [2.709, 5.52, 17.943], [5.496, 2.208, 17.83], [4.368, 6.606, 23.384], [2.611, 7.904, 23.754], [9.61, 2.656, 23.765], [7.863, 7.861, 21.794], [0.818, 7.714, 19.622], [9.664, 9.1, 20.112], [9.618, 5.466, 23.807], [4.367, 5.135, 21.994], [6.248, 1.328, 20.182], [9.618, 7.907, 23.744], [4.159, 7.8, 19.676], [4.364, 2.608, 21.804], [2.616, 9.272, 22.279], [7.192, 6.5, 18.331], [1.982, 8.463, 14.78], [4.064, 4.216, 16.893], [6.034, 8.763, 19.987], [7.715, 2.681, 19.678], [9.619, 0.212, 23.805], [6.118, 5.46, 23.808], [9.678, 6.429, 19.645], [0.675, 8.401, 12.24], [9.689, 10.406, 18.134], [2.613, 0.21, 23.808], [9.136, 6.517, 16.552], [7.867, 5.139, 21.992], [0.87, 7.861, 21.791], [6.114, 2.652, 23.758], [9.616, 4.024, 22.288], [6.011, 3.901, 19.943], [8.132, 9.019, 17.776], [6.241, 5.87, 16.069], [7.78, 3.438, 13.141], [6.253, 10.446, 18.373], [4.237, 6.308, 13.377], [3.162, 8.365, 11.959], [3.28, 8.432, 17.989], [4.574, 5.167, 14.996], [3.252, 6.538, 16.215], [10.307, 1.43, 14.573], [9.139, 2.982, 14.634], [0.897, 4.138, 18.054], [3.574, 3.65, 11.57], [0.375, 7.752, 16.173], [1.637, 3.901, 11.102], [9.964, 8.529, 14.567], [2.697, 2.001, 18.338], [7.949, 3.998, 18.039], [4.79, 8.859, 14.0], [7.975, 7.817, 19.694], [3.823, 2.074, 16.546]]}, "structure_after_r2SCAN": {"cell_angstrom": [10.5, 10.5, 29.0], "elements": "O Si O O O Si Si Si Si O O Si O O Si O O Si O O O Si O O O O O Si Si Si O O O O O Si O Si O Si O O O Si Si O O O Si Si O O Si O Si O O O O O O Si O O Si O O O O O O Si Hf O O Hf O Hf O Hf O O Hf O Hf O O O O O Hf Hf Hf O O Hf O O O Hf O Hf O Hf O O O O Hf Hf Hf Hf O Hf O O O Hf O O O O O Hf O Hf O O O O Hf O O O O Hf O O O O O Hf O O O Ho Ho O O O In O In O O O In In O O O O In In", "tags": "00010110100001111010110111100011010001011100000110011110100001100101011122221121112222111111222122112222111122111222211221212211111221112122221111111111111111111111", "positions_angstrom": [[9.705, 2.914, 5.266], [5.353, 4.503, 6.677], [2.316, 9.972, 5.791], [6.098, 3.581, 10.571], [0.91, 6.389, 7.607], [6.213, 9.12, 10.994], [6.079, 9.764, 13.863], [0.956, 6.766, 6.008], [1.579, 8.426, 11.047], [6.154, 0.969, 7.873], [7.594, 1.298, 5.704], [10.492, 2.656, 8.417], [0.578, 3.699, 7.321], [5.282, 7.896, 11.528], [4.712, 2.736, 10.912], [1.563, 7.312, 9.952], [1.605, 9.867, 10.356], [9.18, 1.547, 6.043], [5.38, 10.032, 9.987], [6.654, 5.392, 6.298], [0.634, 5.466, 11.967], [9.879, 1.94, 11.035], [1.204, 1.643, 8.795], [8.662, 2.13, 12.072], [6.646, 9.892, 12.352], [5.086, 1.662, 12.091], [9.285, 6.684, 10.241], [7.882, 5.614, 7.303], [3.874, 9.891, 6.328], [2.011, 6.292, 8.793], [0.442, -0.154, 13.253], [6.591, 6.135, 10.048], [5.508, 2.968, 6.16], [3.78, 2.571, 14.359], [10.183, 0.298, 5.693], [0.75, 9.684, 6.256], [4.953, 0.424, 5.625], [7.843, 7.112, 9.611], [9.308, 1.839, 7.642], [5.219, 2.128, 13.645], [9.883, 0.538, 10.138], [6.061, 3.496, 13.851], [0.666, 5.363, 5.184], [6.073, 1.426, 6.307], [3.725, 6.947, 6.49], [9.153, 5.271, 6.459], [5.13, 4.514, 8.298], [2.127, 4.818, 9.345], [9.861, 6.38, 11.734], [10.303, 4.247, 6.0], [4.221, 5.457, 6.033], [9.924, 3.158, 9.858], [0.723, 0.139, 9.238], [6.978, 8.802, 14.744], [6.32, 4.669, 9.403], [3.804, 10.355, 7.892], [8.649, 5.97, 12.68], [2.442, 7.147, 5.554], [4.506, 8.368, 6.253], [0.769, 9.697, 7.89], [0.193, 8.203, 5.791], [4.177, 7.857, 12.686], [5.789, 0.79, 14.441], [7.91, 7.113, 7.954], [4.909, 0.551, 8.842], [0.739, 2.251, 11.886], [7.689, 4.542, 8.524], [4.306, 1.856, 9.604], [3.37, 6.848, 8.086], [5.252, 8.226, 16.612], [7.492, 8.568, 10.195], [0.331, 8.816, 13.658], [0.551, 6.279, 22.979], [0.543, 2.276, 21.411], [0.551, 4.802, 21.595], [4.049, 1.025, 22.992], [3.91, -0.272, 18.851], [3.461, 8.072, 15.667], [2.301, 5.128, 23.412], [0.748, 2.401, 19.202], [2.462, 3.385, 19.724], [7.907, 0.76, 18.184], [5.799, 3.688, 21.885], [5.801, -0.124, 23.418], [0.548, 1.021, 22.991], [7.547, 10.055, 21.597], [0.337, 0.507, 18.716], [0.377, 8.652, 17.513], [2.17, 6.23, 19.511], [9.89, 0.413, 15.919], [5.757, 4.621, 17.659], [4.222, 1.795, 19.319], [7.55, 6.277, 22.982], [4.046, 7.525, 21.404], [0.549, 10.057, 21.59], [9.324, 4.803, 17.753], [2.298, 2.318, 23.366], [7.544, 2.278, 21.406], [4.332, 5.824, 18.48], [7.047, 7.266, 16.093], [5.802, 7.568, 23.359], [7.548, 1.026, 22.99], [4.05, 10.053, 21.603], [2.299, 3.686, 21.89], [9.328, 3.182, 19.65], [2.079, 8.79, 19.78], [0.657, 6.102, 17.489], [2.993, 10.147, 16.103], [5.799, 8.94, 21.887], [9.298, 8.942, 21.876], [2.1, 10.001, 17.985], [2.425, 5.067, 17.829], [5.283, 1.66, 17.494], [4.05, 6.272, 22.987], [2.293, 7.57, 23.357], [9.292, 2.322, 23.368], [7.545, 7.528, 21.397], [0.496, 7.383, 19.245], [9.387, 8.759, 19.742], [9.3, 5.133, 23.409], [4.048, 4.801, 21.596], [5.94, 0.919, 19.84], [9.3, 7.573, 23.347], [3.87, 7.615, 19.264], [4.046, 2.274, 21.406], [2.298, 8.939, 21.882], [6.91, 6.211, 17.997], [1.597, 8.197, 14.558], [3.889, 3.826, 16.859], [5.77, 8.448, 19.647], [7.404, 2.292, 19.283], [9.3, -0.122, 23.407], [5.8, 5.126, 23.41], [9.369, 6.053, 19.297], [0.249, 8.045, 12.075], [9.388, 10.099, 17.554], [2.295, -0.124, 23.41], [8.841, 6.077, 16.214], [7.549, 4.805, 21.594], [0.552, 7.527, 21.393], [5.796, 2.319, 23.361], [9.297, 3.69, 21.891], [5.673, 3.499, 19.566], [7.846, 8.671, 17.418], [5.939, 5.533, 15.775], [8.147, 3.94, 13.226], [5.992, 10.05, 18.007], [4.063, 6.577, 13.644], [2.791, 8.34, 12.056], [2.84, 8.053, 17.554], [4.247, 4.772, 14.776], [2.874, 6.036, 15.961], [10.134, 1.463, 14.137], [9.497, 3.286, 14.638], [0.599, 3.707, 17.704], [3.639, 3.727, 11.539], [0.143, 7.193, 15.855], [1.667, 3.944, 11.099], [9.576, 8.188, 14.415], [2.459, 1.591, 18.004], [7.605, 3.654, 17.702], [4.551, 9.05, 13.815], [7.722, 7.507, 19.328], [3.657, 1.675, 16.22]]}, "notes_on_the_results": {"known_limit": "Where our DFT code holds a lanthanide's 4f shell in the core, it uses pslibrary's PAW files with an added f projector. That projector was set by agreement with VASP, so a repeat in VASP isn't wholly independent. "}, "run_times": ["melt and quench of 2 cells with the learned potential PET-MAD, 64 runs (164 atoms): 1,989 to 6,169 s each on 4 vCPUs (AMD EPYC, Intel Xeon).", "r²SCAN relaxation in our DFT code, 128 runs (164 atoms): 141 to 1,187 s each on 16 vCPUs (AMD EPYC, Intel Xeon).", "HSE06 single point in our DFT code, 4 runs (164 atoms): 423 to 1,317 s each on 16 vCPUs (AMD EPYC, Intel Xeon)."]}